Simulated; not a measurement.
{"formula": "Li2MoO3(TeO3)", "space_group": "P2_1/c", "property": "relaxed structure and ground state", "method": {"name": "r²SCAN", "program": "dft", "spin_orbit_shift_from": {"band gap": "r²SCAN+SOC", "formation energy": "r²SCAN+SOC"}, "in_general": "The crystal is relaxed with density functional theory in a plane-wave PAW code, using r²SCAN, a meta-GGA functional, with spin. DFT starts from a learned potential's guess (PET-MAD or PET-OMat) where that lies near the starting structure, and from the starting structure too where the guess goes far. A few collinear magnetic orders are tried wherever a moment survives, and the relaxation keeps the starting symmetry unless such an order lowers it. All this is at 0 K, for perfectly ordered crystals, without zero-point energy, spin–orbit coupling, a Hubbard U or long-range dispersion forces."}, "values": {"volume_Å3_per_atom": 12.22, "density_g_per_cm3": 4.53, "formation_energy_eV_per_atom": -1.932, "cohesive_energy_eV_per_atom": 4.74, "band_gap_eV": 3.36, "least_direct_gap_eV": 3.46, "formation_energy_with_spin_orbit_eV_per_atom": -1.927, "band_gap_with_spin_orbit_eV": 3.34, "magnetic_order": "none"}, "structure": {"cell": {"a": 5.378, "b": 13.071, "c": 8.437, "beta": 124.49}, "sites": [["Li", "4e", 0.0335, 0.0685, 0.2348], ["Li", "4e", 0.2606, 0.1458, 0.0169], ["Mo", "4e", 0.4736, 0.0892, 0.7545], ["Te", "4e", 0.1845, 0.7081, 0.9351], ["O", "4e", 0.1661, 0.055, 0.7675], ["O", "4e", 0.1943, 0.691, 0.71], ["O", "4e", 0.2179, 0.2495, 0.6908], ["O", "4e", 0.3025, 0.0209, 0.1627], ["O", "4e", 0.3107, 0.091, 0.5078], ["O", "4e", 0.3329, 0.6553, 0.4652]], "relaxed_in": "r²SCAN", "starting_structure": "a measured one from the Crystallography Open Database", "before_relaxation": {"space_group": "P2_1/c", "cell": {"a": 5.383, "b": 13.003, "c": 8.454, "beta": 124.62}, "sites": [["Li", "4e", 0.0323, 0.07, 0.2329], ["Li", "4e", 0.2581, 0.1476, 0.0164], ["Mo", "4e", 0.4702, 0.0897, 0.7528], ["Te", "4e", 0.1861, 0.7078, 0.9346], ["O", "4e", 0.1642, 0.0534, 0.7641], ["O", "4e", 0.1935, 0.6919, 0.7115], ["O", "4e", 0.2164, 0.2489, 0.6916], ["O", "4e", 0.3038, 0.0197, 0.1633], ["O", "4e", 0.3102, 0.0909, 0.5079], ["O", "4e", 0.3346, 0.6559, 0.4671]]}}, "measured": ["Measured at 293 K: a = 5.383 Å, b = 13.003 Å, c = 8.454 Å and β = 124.62° (Nguyen and Halasyamani, Inorganic Chemistry, 2012; COD 4330275). The relaxed volume is 0.4% larger. In the measured cell, the relaxed fractional coordinates put every atom within 0.04 Å of its measured place."], "notes_on_the_results": {"notes": ["Relaxed Li₂MoO₃(TeO₃): space group P2_1/c, 40 atoms in the primitive cell, 12.22 Å³ per atom, 4.53 g/cm³", "Neighbours: Li1 has 5 O (4 at 1.93 to 2.06 and 1 at 2.68 Å) [1 more O at 3.00 Å]. Li2 has 5 O at 1.98 to 2.21 Å. Mo has 6 O (3 at 1.74 to 1.78 and 3 at 2.11 to 2.39 Å) [MoO₆ octahedron, uneven bonds, angles 75 to 105°]. Te has 3 O (1 at 1.87, 1 at 1.91 and 1 at 1.94 Å) [TeO₃ trigonal pyramid]. O1 has 1 Mo at 1.78 Å and 2 Li at 1.93 and 2.21 Å. O2 has 1 Te at 1.94 Å, 1 Mo at 2.11 Å and 1 Li at 2.17 Å. O3 has 1 Te at 1.87 Å, 2 Li at 2.11 and 2.68 Å and 1 Mo at 2.39 Å. O4 has 1 Mo at 1.75 Å and 2 Li at 1.96 and 1.98 Å. O5 has 1 Mo at 1.74 Å and 1 Li at 1.93 Å. O6 has 1 Te at 1.91 Å, 2 Li at 2.06 and 2.11 Å and 1 Mo at 2.15 Å. The shortest Li–Li distance is 2.90 Å and Li–Mo 3.10 Å.", "Formation energy: −1.932 eV per atom, from bcc Li (space group Im-3m), bcc Mo (space group Im-3m), trigonal Te (space group P3_121) and O₂ molecules.", "Magnetism: no moments survive from a start with parallel spins.", "Band gap (r²SCAN): 3.36 eV, indirect, from Γ to a point near k = (0.07, 0.06, 0.43). The least direct gap is 3.46 eV, at Γ. Here k is in the reciprocal axes of the conventional cell.", "Band gap in r²SCAN, with spin–orbit coupling: 3.34 eV, against 3.36 eV without it. With it the least direct gap is 3.42 eV.", "In r²SCAN the coupling raises the formation energy by 0.005 eV per atom, to −1.927."]}, "run_times": {"this_calculation": ["The learned potential PET-MAD, first guess at the structure, which DFT may not use (40 atoms): 56 s on 4 vCPUs (AMD EPYC).", "r²SCAN single point, 2 runs (40 atoms): 29 s (20 k-points, spin-polarised) and 31 s (80 k-points) on 16 vCPUs (Intel Xeon).", "r²SCAN single point (40 atoms, 12 k-points): 11 s on 4 vCPUs (AMD EPYC).", "r²SCAN relaxation (40 atoms, 20 k-points, 8 steps): 40 s on 16 vCPUs (Intel Xeon).", "r²SCAN single point with band energies, 2 runs (40 atoms, 20 k-points): 28 s (bands at 28 k-points) and 39 s (bands at 80 k-points) on 16 vCPUs (Intel Xeon).", "r²SCAN+SOC single point with band energies (40 atoms, 12 k-points, bands at 13 k-points): 34 s on 16 vCPUs (Intel Xeon).", "Together these used 58 vCPU-minutes."]}}